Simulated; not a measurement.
{"property": "adsorption energy", "adsorbate": "SiH(NMe2)3", "adsorbate_name": "tris(dimethylamino)silane", "adsorbate_formula": "C6H19N3Si", "surface": "Ru(0001), with a full layer of H in fcc hollows", "series": ["Adsorption of the dimethylaminosilanes on Ru(0001), with a full layer of H in fcc hollows, changing the number of amino groups", "Adsorption of SiH(NMe2)3 on Ru(0001), changing how the surface is ended"], "definition": "The energy of the slab with one adsorbate, less those of the relaxed clean slab and the free adsorbate, so that a negative one means binding. It has no zero-point, thermal or spin–orbit term.", "method": "Plane-wave PAW DFT, with a dipole correction and Gaussian smearing of 0.2 eV, extrapolated to none. r²SCAN+rVV10 relaxed the slabs at a cutoff of 570 eV with a shifted 2×2 mesh, and their energies are single points with a shifted 3×3 mesh. rev-vdW-DF2 and vdW-DF2 each relaxed the lowest structure and its references again, with no search of its own (so a looser form may be lower in it) and with the slab scaled to its own lattice, at 510 eV (570 for vdW-DF2). The free adsorbate is in a box, at Γ with 0.01 eV of smearing, relaxed from a conformer that the learned potential OrbMol chose. The DFT code's cutoffs are the middle of a smooth edge, and its single points have its search for lower electronic states. The slab's runs have no spin.", "slab": "The slab was cut from the bulk crystal, with 4 atomic layers. The lowest 2 are held at the bulk's places. Its cell has 64 Ru and 16 H, and one adsorbate on one side, which is 0.99 per nm².", "search": "The learned potential PET-MAD with D3 and another learned potential proposed poses from 240 starts and 48 further moves. DFT took a few steps in 10 trials, and went on to relax 4. The search was for the whole molecule, and didn't look for its reactions, whose products may lie much lower. Starts were put in contact, so a barrier may lie between the gas and a structure here.", "known_errors": "This sort of face wasn't checked against measurements. On others r²SCAN+rVV10 mostly bound small adsorbates too strongly, with mean errors of 23% for atoms, radicals and CO on bare metals, 31% for other molecules there and 41% on bare conducting compounds. Against the RPA on its own structures, on Cu, Ru, Mo and TiN, r²SCAN+rVV10 bound molecules more strongly by 0.42 eV on average (44%, in 38 cases), and atoms and radicals by 0.45 eV (12%, in 17). rev-vdW-DF2 did so by 21% and 13%. In 70 random cases, two searches that were at least as thorough as this one differed by over 0.05 eV in five (by up to 1.2 eV, or about 50%), and in a sixth only one of them found a minimum with the molecule whole. So a lower structure is missed in a few per cent or more. In 25 cases, 1.3 to 2 times the area moved the energy by 0.02 eV on average (1%), and 0.19 at most. On ten metallic faces two more held layers moved CO's and O's energies by 0.06 eV on average (2%), and by 0.13 at most.", "adsorption_energy_eV": {"r²SCAN+rVV10": -0.78, "rev-vdW-DF2": -0.66, "vdW-DF2": -0.6}, "agreement": "The 3 functionals agree on the sign. They span 0.18 eV, or 23% of r²SCAN+rVV10's value.", "log10_of_the_desorption_rate_per_s": {"about": "Only an estimate, which takes the binding energy for the barrier. Its prefactor of 1e16 per second is assumed, and could be off by two or three powers of ten. Each 0.1 eV of error in the energy is about another, and r²SCAN+rVV10 mostly binds too strongly, so the true rate is probably higher, and may lie outside the range. A reaction may come first.", "150 °C": {"r²SCAN+rVV10": 7, "range_over_the_functionals": [7, 9]}, "300 °C": {"r²SCAN+rVV10": 9, "range_over_the_functionals": [9, 11]}}, "in_r²SCAN+rVV10": {"geometry": {"about": "A bond here is a distance within 0.4 Å of the sum of two covalent radii, or 0.3 Å with H.", "binding": "No atom of it is within bonding distance of the surface, and it has no ordinary hydrogen bond.", "pair_that_comes_nearest_to_a_bond_ang": {"adsorbate H to surface Ru": 2.61}, "height_of_its_lowest_C_over_the_outermost_Ru_ang": 3.91, "largest_move_in_the_slab_but_for_H_ang": {"Ru": 0.01}, "shortest_distance_to_its_periodic_images_ang": 4.51}, "parts_of_the_energy_eV": {"straining_the_slab": 0.02, "straining_the_adsorbate": 0.03, "between_its_periodic_images_without_the_slab": -0.02, "joining_the_two_in_those_shapes": -0.81}, "rVV10's_term_within_the_whole_eV": -0.66, "bader_charges_e": {"net_on_the_adsorbate's_atoms": 0.05}, "dipole_of_the_free_adsorbate_debye": 0.69, "work_function_clean_and_covered_eV": [5.08, 4.39], "d_band_centre_of_the_clean_site_from_the_fermi_level_eV": {"Ru": -1.82}, "other_relaxed_structures": [{"binding": "Its H is near enough to the surface's Ru for a long or partial bond.", "closest_bonds": ["adsorbate H (which had bonds to 1 Si) to surface Ru (which had 3 H among its neighbours), 2.10 Å"], "energy_from_the_same_zero_eV": -0.75}], "structure": {"about": "In Å, from the slab's nearest atom, with z along the outward normal.", "cell_ang": [[10.788, 0.0, 0.0], [-5.394, 9.343, 0.0], [0.0, 0.0, 28.0]], "adsorbate": ["Si -0.28 -0.92 2.91", "H -0.03 -1.59 1.60", "C -1.78 -3.25 3.12", "N -1.51 -1.90 3.59", "C -2.17 -1.59 4.84", "H -1.48 -4.00 3.87", "H -1.23 -3.45 2.20", "H -2.85 -3.39 2.91", "H -1.92 -0.58 5.16", "H -1.87 -2.29 5.64", "H -3.26 -1.66 4.74", "C -2.30 1.03 2.93", "N -0.89 0.69 2.91", "C -0.04 1.87 2.89", "H -2.91 0.14 2.82", "H -2.54 1.71 2.10", "H -2.58 1.53 3.86", "H -0.30 2.52 2.05", "H 1.01 1.58 2.79", "H -0.16 2.46 3.81", "C 1.57 -0.17 4.85", "N 1.29 -0.84 3.60", "C 2.40 -1.64 3.12", "H 0.70 0.41 5.17", "H 2.42 0.52 4.75", "H 1.81 -0.88 5.64", "H 2.69 -2.41 3.86", "H 2.13 -2.15 2.19", "H 3.28 -1.02 2.92"], "nearest_atoms_of_the_slab": ["H 0.00 0.00 0.00", "H -1.41 -2.43 0.00", "H 1.38 -2.44 0.00", "H -1.36 2.26 0.00", "Ru -0.01 -1.63 -1.01", "H -4.05 2.26 0.02", "H 1.35 2.26 0.01", "H -2.69 -0.09 0.02", "H 0.00 -4.73 0.02", "H 4.04 -2.41 0.02", "H -0.01 4.60 0.02", "H -2.70 -4.75 0.02", "H 2.68 -0.08 0.03", "Ru -0.01 3.04 -1.02", "Ru -1.36 -3.97 -1.02", "H -4.05 -2.41 0.02", "Ru 2.69 -1.63 -1.02", "Ru -2.71 3.04 -1.02", "H 2.69 -4.75 0.02", "Ru -1.36 0.70 -1.02", "Ru -4.05 0.70 -1.02", "H 5.39 -0.07 0.02", "Ru 1.34 0.71 -1.02", "Ru -2.71 -1.63 -1.02", "Ru 1.34 -3.97 -1.02"]}}, "as_the_other_functionals_relaxed_it": {"rev-vdW-DF2": {"lattice_longer_by_percent": 0.5, "distance_from_its_H_to_Ru_ang": 2.76}, "vdW-DF2": {"lattice_longer_by_percent": 3.6, "distance_from_its_H_to_Ru_ang": 2.94}}, "orbital_levels_from_the_vacuum_eV": {"about": "An empty level within 1.2 eV of the vacuum is left out.", "r²SCAN+rVV10": {"free_adsorbate": {"highest_filled": -4.91}}}, "runs_below": "They are those on the slab with its adsorbate, and any that ran out of memory. The references' had like inputs, and are left out with their warnings. The first steps were stopped after six on purpose, which the DFT code can call a failure.", "run_times": ["relaxations with a learned potential, and not DFT (109 atoms): 22 s on one shared H100.", "search for poses with the learned potential PET-MAD-S 1.6.0 and D3 (109 atoms): 936 s on 16 vCPUs (Intel Xeon).", "r²SCAN+rVV10 first steps from several poses in the DFT code, 3 runs (109 atoms): 489 to 1,057 s each on 8 vCPUs (AMD EPYC).", "r²SCAN+rVV10 relaxation, 4 runs (109 atoms): 143 to 600 s each on 8 vCPUs (Intel Xeon).", "r²SCAN+rVV10 single point, 4 runs (109 atoms): 355 to 511 s each on 8 vCPUs (AMD EPYC).", "rev-vdW-DF2 relaxation (109 atoms): 172 s on 8 vCPUs (AMD EPYC).", "rev-vdW-DF2 single point (109 atoms): 100 s on 8 vCPUs (AMD EPYC).", "vdW-DF2 relaxation (109 atoms): 904 s on 8 vCPUs (Intel Xeon).", "vdW-DF2 single point (109 atoms): 306 s on 8 vCPUs (Intel Xeon)."]}